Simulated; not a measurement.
{"formula": "Rb4CdBr6", "space_group": "R-3c", "property": "lattice thermal conductivity", "of": {"temperature_K": 300}, "method": {"name": "the phonons' Boltzmann equation with three-phonon, four-phonon and isotope scattering, and wave-like tunnelling between branches, on forces from r²SCAN+rVV10", "program": "The DFT code, phono3py 4.13 and FourPhonon 1.3, with our own scripts for the force constants", "known_error": "In our tests near 300 K, some in PBEsol, crystals that were too anharmonic for this method or had imaginary modes came out at 0.3 to 4 times the measured value."}, "notes": ["An element's sites are numbered in the order in which the structure lists them.", "Wavevectors q are in the reciprocal axes of the conventional cell.", "The remaining notes are on the crystal's structure and ground state.", "The gap of a halide in r²SCAN+rVV10 is typically 25 to 35% too narrow, by our tests."], "caution": "Some of these results are doubtful; see the notes after them.", "values": {"conductivity_W_per_m_K": null}, "structure": {"cell": {"a": 12.919, "c": 16.189}, "sites": [["Rb", "6a", 0, 0, 0.25], ["Rb", "18e", 0.3773, 0, 0.25], ["Cd", "6b", 0, 0, 0], ["Br", "36f", 0.0304, 0.1908, 0.4]], "relaxed_in": "r²SCAN+rVV10", "starting_structure": "a measured one from the Crystallography Open Database"}, "ground_state": {"method": "r²SCAN+rVV10", "program": "dft", "energy_above_hull_meV_per_atom": 0, "magnetic_order": "none"}, "notes_on_the_results": {"notes": ["The conductivity isn't settled, since in displacements as large as thermal motion's at 300 K the cubic forces are 31.6% of the harmonic ones, and we trust force constants of the lattice at rest only up to 30%. Its phonons' widths are on average 6.0% of their frequencies. The fitted force constants give no imaginary phonon.", "The solution itself came to 0.43 W/(m K), as a mean over directions. That and the figures below may be far off, and count as no values. In our tests, crystals that were too anharmonic mostly came out at 0.4 to 0.9 times their measured conductivities, but CuI at 4 times. The force constants were fitted to the forces in 64 randomly displaced supercells, with Born charges found by perturbation theory with r²SCAN.", "By direction, the solution came to 0.38 W/(m K) in the plane of a and b, and 0.53 along c.", "The heat capacity is 1.15 MJ/(m³ K). In displacements as large as classical thermal motion's, the cubic forces are 32% of the harmonic ones. The strongest bonds set that figure, which says little of a loosely held atom. Over all the modes, most of which carry little heat, the phonons' widths are on average 6.0% of their frequencies. Four-phonon collisions make 11% of the scattering of those that carry the heat.", "Half of the heat is carried by phonons below 24 cm⁻¹, and nine tenths below 76, in a spectrum that reaches 151. Half is carried by free paths of over 7.6 nm, in modes that hold 0.96% of the heat capacity. Half is carried by phonons that are faster than 1.4 km/s, and half by those that live longer than 4.6 ps. These medians follow whichever modes still carry the heat, so more scattering can raise them.", "By frequency, in steps of 10 cm⁻¹ from zero, the shares of the heat are 9, 35, 20, 11, 7, 3, 3, 3, 3 and 2%, with 4% above 100. By branch, counted from the lowest at each wavevector, the first 6 carry 19, 22, 18, 8, 6 and 2%, and the other 60 together 24%.", "These are the 8 modes with the largest shares of the heat on this mesh of 375 wavevectors, each with its number of equivalent wavevectors, its frequency, speed and lifetime, and their joint share: branch 3 at q = (1/5, 0, 0), ×6, 15 cm⁻¹, 2.5 km/s, 12 ps, 5.2%; branch 3 at q = (0, 0, 1/5), ×2, 12 cm⁻¹, 2.9 km/s, 29 ps, 3.6%; branch 3 at q = (1/5, 0, 1/5), ×6, 19 cm⁻¹, 2.6 km/s, 9.7 ps, 3.3%; branch 2 at q = (1/5, 0, 0), ×6, 10 cm⁻¹, 1.6 km/s, 19 ps, 3.2%; branch 1 at q = (1/5, 0, 0), ×6, 8 cm⁻¹, 1.4 km/s, 23 ps, 3.0%; branch 3 at q = (0, 1/5, 1/5), ×6, 20 cm⁻¹, 2.6 km/s, 7.7 ps, 2.8%; branch 2 at q = (0, 1/5, 1/5), ×6, 11 cm⁻¹, 1.5 km/s, 20 ps, 2.2%; branch 2 at q = (1/5, 0, 1/5), ×6, 11 cm⁻¹, 1.5 km/s, 17 ps, 2.1%. The modes nearest Γ also stand for the longer waves that the mesh misses, so their shares, and those of the lowest frequencies, depend on the mesh.", "It would be 8% higher without four-phonon scattering, the same with one isotope of each element, and the same by relaxation times. Tunnelling between modes gives 40% of it, or 0.17 W/(m K), which is left out of the shares of the heat above. Our own correction for the longest sound waves, which phono3py's mesh samples poorly, gives 8% of the conductivity. In grains of 100 nm, whose walls scatter every phonon, it is 0.40 W/(m K), or 93% as much. That includes 0.17 W/(m K) of tunnelling, which was calculated again with the walls' scattering added to the modes' widths. Of the heat in those grains, tunnelling aside, half is carried below 26 cm⁻¹ and nine tenths below 81, and the lowest three branches carry 55%. With tunnelling, the conductivity within such a grain is 0.36 W/(m K) along a, 0.36 along b and 0.48 along c. Tunnelling isn't calculated again for the mean values without four-phonon scattering and with one isotope of each element, but is held at 0.17 W/(m K).", "By the fitted force constants, the lowest optical mode at Γ is 23 cm⁻¹, with 56% of its kinetic energy on Rb (37% on Rb1 and 19% on Rb2) and 44% on Br; and the lowest mode of the waves that double the cell, at q = (1/2, 0, 1/2), is 24 cm⁻¹, with 47% of its kinetic energy on Br and 44% on Rb (25% on Rb2 and 20% on Rb1). Under 40 cm⁻¹ the fit can be off by tens of cm⁻¹, and can hide a weak instability. A mode can be low because its atoms are heavy, so these shares needn't show which atom is held most loosely.", "At 300 K its phonons are strongly damped. Heat then also shifts their frequencies, which is left out, and can change the value by a third or more.", "A separate calculation of its harmonic spectrum, by frozen waves, found no imaginary mode at its own wavevectors."]}, "run_times": {"this_property": ["Drawing of randomly displaced supercells: 2 s on 4 vCPUs (Intel Xeon).", "r²SCAN+rVV10 single point, 68 runs: from 9 s (66 atoms, 1 k-point) to 37 s (110 atoms, 4 k-points) on 16 vCPUs, summing to 19 min.", "r²SCAN DFPT permittivity and Born charges with their ground state (22 atoms, 3×3×3 k-mesh, further k-points of its own for the field's response): 22 s on 16 vCPUs (AMD EPYC).", "phono3py and FourPhonon, phonon Boltzmann transport with three-phonon scattering and randomly sampled four-phonon processes, after a fit of force constants to given forces (22 atoms, 375 three-phonon q-points): 5.4 min on 16 vCPUs (Intel Xeon).", "Together these used 6.5 vCPU-hours."]}}